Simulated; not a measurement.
{"formula": "Nb2RuPdSn2", "space_group": "I-42d", "property": "effective masses", "method": {"name": "r²SCAN without spin–orbit coupling or phonons, as the bare bands' conductivity masses, averaged over each edge's carriers at 300 K", "program": "The DFT code and BoltzTraP2 26.3.1", "known_error": "We have no test on the edges of a gap that may lie between d levels, whose masses depend strongly on the functional."}, "notes": ["A carrier's mass is the harmonic mean over directions.", "The distance to the next band is the least at one k-point, among the states within 0.1 eV of the edge.", "Spin–orbit coupling on its heavy atoms can change the masses markedly.", "Coordinates of k are in the reciprocal axes of the conventional cell.", "The remaining notes are on the crystal's structure and ground state.", "In an intermetallic compound, boride, carbide or silicide of a transition metal, the gap in r²SCAN can be too wide as well as too narrow."], "caution": "Some of these results are doubtful; see the notes after them.", "structure": {"cell": {"a": 6.203, "c": 12.373}, "sites": [["Nb", "8d", 0.2377, 0.25, 0.125], ["Ru", "4a", 0, 0, 0], ["Pd", "4b", 0, 0, 0.5], ["Sn", "8d", 0.7477, 0.25, 0.125]], "relaxed_in": "r²SCAN", "starting_structure": "a calculated one from the Open Quantum Materials Database"}, "values": {"electron_mass_mₑ": 0.7, "electron_masses_by_direction_mₑ": {"in the ab plane": 0.6, "along c": 1.0}, "electron_density_of_states_mass_mₑ": 1.9, "effective_density_of_conduction_states_at_300_K_per_cm3": 6.5e+19, "conduction_bottom_at": "zone-boundary point k = (0, 0, 1)", "distance_to_the_next_conduction_band_eV": 0.0, "hole_mass_mₑ": 1.5, "hole_masses_by_direction_mₑ": {"in the ab plane": 1.1, "along c": 4.6}, "hole_density_of_states_mass_mₑ": 5.6, "effective_density_of_valence_states_at_300_K_per_cm3": 3.3e+20, "valence_top_at": "near k = (0.54, 0.46, 0.32)", "distance_to_the_next_valence_band_eV": 0.0}, "ground_state": {"method": "r²SCAN", "program": "dft", "energy_above_hull_meV_per_atom": 2, "magnetic_order": "none"}, "notes_on_the_results": {"notes": ["Two bands meet at the conduction bottom.", "The valence band comes within 0.02 eV of its top at the zone-boundary point k = (0.5, 0.5, 0) too.", "HSE06 puts the conduction bottom near k = (0, 0, 0.67), so the electrons' masses may differ from these.", "HSE06 puts the valence top at zone-boundary point k = (0.5, 0.5, 0), so the holes' masses may differ from these."]}, "run_times": {"this_property": ["r²SCAN single point with band energies, 2 runs (12 atoms, 5×5×5 k-mesh): 17 s (bands at 1 k-point) and 28 s (bands at 30 k-points) on 4 vCPUs (AMD EPYC).", "r²SCAN single point with band energies, 5 runs (12 atoms, 5×5×5 k-mesh): from 21 s (bands at 186 k-points) to 39 s (bands at 320 k-points) on 16 vCPUs (AMD EPYC), summing to 2.4 min.", "BoltzTraP2, band interpolation and Boltzmann transport (12 atoms, 11 bands, 630 irreducible k-points): 21 s on 4 vCPUs (AMD EPYC).", "Together these used 42 vCPU-minutes."]}}